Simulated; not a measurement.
{"formula": "SiAs2", "space_group": "Pa-3", "property": "orbital make-up of the electronic states", "method": {"name": "r²SCAN, with Löwdin's projections of the states", "program": "our DFT code", "known_error": "In our tests on 61 crystals, our DFT code and VASP agreed within 0.05 eV on a centre and 1 point on a share nine times in ten, but another choice of orbitals often changes a share by 10 to 60% of itself, and typically moves a centre by 0.1 eV, or by 0.3 for an early metal's d and 0.7 for a metal's p."}, "notes": ["Our DFT code projects the states on free atoms' orbitals, made orthogonal by Löwdin's method, and our own script averages over energy, so counts and shares are approximate.", "A shell's centre is the mean energy of the middle 80% of its filled states, over all its element's atoms, and its marks are the means around their 10% and 90% points. Its count includes its share of the bonds, so a formally empty shell has one too.", "Energies are from the Fermi level, and states are counted down to −17 eV. A shell may have gaps between its marks, so its centre is a mean and needn't be a level. Weight in a distant band can pull a mark far out, and the centre too.", "Densities of states are of both spins, and are converged to about 5%, except beside narrow peaks and in dips. Those at the Fermi level are averaged over about 0.1 eV, so beside a steep edge they take in its tail.", "The rest of the states lies in shells that aren't named, such as most elements' outer s, or in no orbital, as between the atoms.", "The remaining notes are on the crystal's structure and ground state.", "A real form can lie above another if it is made at high pressure or temperature. DFT can also misrank two forms, as r²SCAN puts rutile above anatase, and hcp Co above bcc."], "caution": "The crystal's structure or ground state is in some doubt; see the notes after the results.", "values": {"filled_shells": {"Si 3p": {"electrons_per_atom": 2.5, "centre_eV": null, "lower_mark_eV": null, "upper_mark_eV": -2.2}, "As 4s": {"electrons_per_atom": 1.6, "centre_eV": -11.18, "lower_mark_eV": -14.1, "upper_mark_eV": -4.8}, "As 4p": {"electrons_per_atom": 3.4, "centre_eV": -3.89, "lower_mark_eV": -9.2, "upper_mark_eV": -1.0}}, "states_at_the_fermi_level_per_eV_per_atom": 0.15, "mean_states_per_eV_per_atom_in_ranges_from_the_fermi_level": {"−1.5 to 0 eV": 0.34, "−0.3 to 0 eV": 0.17, "0 to 0.3 eV": 0.11, "0 to 1.5 eV": 0.25}, "shares_at_the_fermi_level_percent": {"As 4p": 75, "Si 3p": 4, "As 4s": 2, "the rest": 18}, "states_at_the_fermi_level_per_eV_per_atom_of_its_element": {"Si 3p": 0.019, "As 4s": 0.004, "As 4p": 0.17}}, "structure": {"cell": {"a": 6.055}, "sites": [["Si", "4a", 0, 0, 0], ["As", "8c", 0.3853, 0.3853, 0.3853]], "relaxed_in": "r²SCAN", "starting_structure": "a calculated one from the Materials Project"}, "ground_state": {"method": "r²SCAN", "program": "our DFT code", "energy_above_hull_meV_per_atom": 146, "magnetic_order": "none"}, "notes_on_the_results": {"notes": ["Part of Si 3p lies far down, among the s bands, which pull its lower mark down to −12.4 eV, and can pull its centre too, which comes out at −5.53 eV, so neither is given as a value.", "Within 1.5 eV of the Fermi level the density of states, per eV and atom and averaged over about 0.1 eV, is highest (0.72) at the lower end of that range. Within 1.5 eV of the Fermi level it is lowest (0.093) at +0.25 eV.", "The remaining notes are on the crystal's structure and ground state.", "The crystal lies 146 meV per atom above another structure of this formula, one from the Materials Project in space group Pbam, whose strongest bonds, judged by their lengths, form layers."]}, "run_times": {"this_property": ["Our DFT code, r²SCAN single point with density of states (12 atoms, 6×6×6 k-mesh, 11×11×11 k-mesh for the density of states): 10 s on 16 vCPUs (AMD EPYC)."]}}